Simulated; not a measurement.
{"guest": "H", "face": "TiSi(210)", "about": "H in place of Si, from the face inwards. That bears on whether it gathers at the face of a growing film of TiSi, or is buried in it. The face was cut from the crystal with a = 6.52, b = 3.63, c = 4.99 Å, with Si and Ti outermost.", "method": "Plane-wave PAW DFT in VASP 6.6.1, with its usual datasets at 450 eV. rev-vdW-DF2 made the structures, from the proposals of the learned potential PET-MAD. RPBE, BEEF-vdW and r²SCAN+rVV10 are single points on those, with all lengths scaled to each one's own lattice. The face is an ideal one, in a small cell with no other defect, and energies are electronic unless they say otherwise. The slab is Ti40Si40, 10.6 Å thick with its lowest 24 atoms held, in a cell of 0.97 nm² by 24 Å. Its k-mesh is 2×2 shifted for structures and 3×4 shifted for energies, which are extrapolated from a Gaussian smearing of 0.2 eV, and have a dipole correction. The slab's runs have no spin, and each state was tested for a magnet from one start in rev-vdW-DF2. Against rev-vdW-DF2's, lengths are +1.0% in RPBE, +0.1% in BEEF-vdW, -0.2% in r²SCAN+rVV10. The guest is counted from ½ H2, in the gas, and the atom that it replaces from solid Si, which needn't be in equilibrium with this compound.", "search": "One Si atom was replaced in each of 4 of its planes. At each site, PET-MAD relaxed 32 starts up to 1.5 Å off the site, and DFT the lowest one or two that stayed within 2.4 Å of it and left the other atoms on theirs. Any structure in which whole planes of the film had slid was set aside, even if lower, since these values are for the unfaulted film. The guest may be lower between the atoms, on top of the face, or where a neighbour has filled the site, none of which is sought here, and nor is any barrier.", "known_errors": ["Our check against measurements, mostly quoted ones, had only lone atoms in pure metals, with no halogen and only two on a lattice site. It added the interstitials' zero-point energies. For the deepest H's energy against the enthalpy of solution in the bulk, in 14 cases (H), rev-vdW-DF2 was off by a mean 0.11 eV (24% of their mean size), and by 21% in the changes between them, which met our mark. The first figure is 42% in RPBE, 52% in BEEF-vdW and 23% in r²SCAN+rVV10. For the face's state against the deepest, beside the enthalpy of segregation, in 15 cases (C, S, Si and H), rev-vdW-DF2 was off by a mean 0.29 eV (23% of their mean size), and by 56% in the changes between them, which missed our mark. The first figure is 25% in RPBE, 25% in BEEF-vdW and 30% in r²SCAN+rVV10. Those on a lattice site were off by 0.70 eV (50%) and 0.75 eV (79%), against measurements that we had marked beforehand as weak.", "In random samples, the differences between a case's states and tops moved by a mean 0.01 eV (1% of their mean size) and at most 0.10 eV, in 174 cases, with two more k-points each way in rev-vdW-DF2. Lone atoms' formation energies then moved by a mean 0.01 eV (1% of their mean size) and at most 0.14 eV, in 171 cases. The Bader charges' grid wasn't tested.", "Our DFT code, a second code with its own datasets, differed on the energies between states and tops by a mean 0.02 eV (1% of their mean size) and at most 0.14 eV, in 122 cases, and in r²SCAN+rVV10 by a mean 0.02 eV (1% of their mean size) and at most 0.15 eV, in 122 cases. It didn't repeat the formation energies.", "On lattice sites, a larger slab moved those differences in rev-vdW-DF2 by a mean 0.11 eV (13% of their mean size) and at most 0.53 eV, in 18 cases, and the formation energies by a mean 0.09 eV (5% of their mean size) and at most 0.59 eV, in 20 cases.", "Between the atoms, a larger slab moved those differences in rev-vdW-DF2 by a mean 0.08 eV (4% of their mean size) and at most 0.37 eV, in 9 cases, and the formation energies by a mean 0.05 eV (4% of their mean size) and at most 0.20 eV, in 9 cases.", "With three times the starts, on the same potential, 1 of 119 states and 1 of 15 tops were new or over 0.05 eV lower."], "sites": [{"site_under_the_outermost_atoms_Å": 0.0, "the_guest_lies": "at the side of the vacancy, whose own cost these energies include", "formation_energy_eV": {"rev-vdW-DF2": 1.62, "RPBE": 1.66, "BEEF-vdW": 1.65, "r²SCAN+rVV10": 1.69, "range": "0.07 eV, 4% of their mean size", "signs": "agree"}, "energy_over_that_at_5.0_Å_eV": {"rev-vdW-DF2": -0.22, "RPBE": -0.21, "BEEF-vdW": -0.35, "r²SCAN+rVV10": -0.25, "range": "0.14 eV, 54% of their mean size", "signs": "agree"}, "in_rev-vdW-DF2": {"move_off_the_site_Å": 1.35, "height_over_the_clean_face's_outermost_atoms_Å": 0.34, "nearest_neighbours_Å": {"Ti": [1.9, 1.92]}, "bader_charge_e": -0.59, "largest_move_of_a_film_atom_Å": 0.14, "it_and_its_neighbours_Å": "H 0.00 0.00 0.34; Ti 0.97 -1.15 -0.82; Ti -1.78 0.16 -0.37"}}, {"site_under_the_outermost_atoms_Å": 0.7, "the_guest_lies": "at the side of the vacancy, whose own cost these energies include", "formation_energy_eV": {"rev-vdW-DF2": 2.08, "RPBE": 2.17, "BEEF-vdW": 2.16, "r²SCAN+rVV10": 2.21, "range": "0.13 eV, 6% of their mean size", "signs": "agree"}, "energy_over_that_at_5.0_Å_eV": {"rev-vdW-DF2": 0.24, "RPBE": 0.3, "BEEF-vdW": 0.16, "r²SCAN+rVV10": 0.27, "range": "0.14 eV, 58% of their mean size", "signs": "agree"}, "in_rev-vdW-DF2": {"move_off_the_site_Å": 1.27, "height_over_the_clean_face's_outermost_atoms_Å": 0.02, "nearest_neighbours_Å": {"Ti": [1.87, 1.89]}, "bader_charge_e": -0.59, "largest_move_of_a_film_atom_Å": 0.13, "it_and_its_neighbours_Å": "H 0.00 0.00 0.02; Ti 1.19 1.16 -0.83; Ti 0.56 -1.73 -0.45"}}, {"site_under_the_outermost_atoms_Å": 3.4, "the_guest_lies": "at the side of the vacancy, whose own cost these energies include", "formation_energy_eV": {"rev-vdW-DF2": 1.79, "RPBE": 1.84, "BEEF-vdW": 1.94, "r²SCAN+rVV10": 1.88, "range": "0.15 eV, 8% of their mean size", "signs": "agree"}, "energy_over_that_at_5.0_Å_eV": {"rev-vdW-DF2": -0.05, "RPBE": -0.03, "BEEF-vdW": -0.06, "r²SCAN+rVV10": -0.06, "range": "0.03 eV, of values near zero", "signs": "too near zero to tell"}, "in_rev-vdW-DF2": {"move_off_the_site_Å": 1.01, "height_over_the_clean_face's_outermost_atoms_Å": -2.87, "nearest_neighbours_Å": {"Ti": [1.87, 1.96, 1.98]}, "bader_charge_e": -0.62, "largest_move_of_a_film_atom_Å": 0.28, "it_and_its_neighbours_Å": "H 0.00 0.00 -2.87; Ti 0.06 1.86 -2.67; Ti 0.59 -0.63 -1.11; Ti -1.87 -0.60 -3.14"}}, {"site_under_the_outermost_atoms_Å": 5.0, "the_guest_lies": "at the side of the vacancy, whose own cost these energies include", "formation_energy_eV": {"rev-vdW-DF2": 1.84, "RPBE": 1.87, "BEEF-vdW": 2.0, "r²SCAN+rVV10": 1.94, "range": "0.16 eV, 8% of their mean size", "signs": "agree"}, "in_rev-vdW-DF2": {"move_off_the_site_Å": 1.04, "height_over_the_clean_face's_outermost_atoms_Å": -4.73, "nearest_neighbours_Å": {"Ti": [1.87, 2.0, 2.03]}, "bader_charge_e": -0.6, "largest_move_of_a_film_atom_Å": 0.21, "it_and_its_neighbours_Å": "H 0.00 0.00 -4.73; Ti -1.39 0.89 -5.61; Ti 1.67 1.02 -5.12; Ti -0.60 -0.15 -2.80"}}], "run_times": ["rev-vdW-DF2 single points on a crystal at several volumes in VASP, 2 runs (2 to 8 atoms): 395 to 549 s each on 16 vCPUs (AMD EPYC, Intel Xeon).", "RPBE single points on a crystal at several volumes in VASP, 2 runs (2 to 8 atoms): 23 to 211 s each on 16 vCPUs (AMD EPYC, Intel Xeon).", "BEEF-vdW single points on a crystal at several volumes in VASP, 2 runs (2 to 8 atoms): 395 to 566 s each on 16 vCPUs (AMD EPYC, Intel Xeon).", "r²SCAN+rVV10 single points on a crystal at several volumes in VASP, 2 runs (2 to 8 atoms): 367 to 863 s each on 16 vCPUs (AMD EPYC).", "a search with the learned potential PET-MAD, 5 runs (80 atoms): 54 to 131 s each on 16 vCPUs (AMD EPYC).", "rev-vdW-DF2 relaxation of a slab in VASP, with the learned potential PET-MAD choosing the steps, 10 runs (80 atoms): 752 to 1,328 s each on 16 vCPUs (AMD EPYC, Intel Xeon).", "rev-vdW-DF2 single point on a slab in VASP, with Bader's charges by critic2, 9 runs (80 atoms): 981 to 4,116 s each on 16 vCPUs (AMD EPYC, Intel Xeon).", "RPBE, BEEF-vdW and r²SCAN+rVV10 single points on a slab in VASP, 5 runs (80 atoms): 4,775 to 7,094 s each on 16 vCPUs (AMD EPYC, Intel Xeon).", "rev-vdW-DF2 test for spin in VASP, 5 runs (80 atoms): 1,394 to 4,009 s each on 16 vCPUs (AMD EPYC, Intel Xeon).", "rev-vdW-DF2 relaxation of a molecule, and its single points in four functionals, in VASP (2 atoms): 132 s on 16 vCPUs (AMD EPYC)."]}